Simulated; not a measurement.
{"formula": "Ho7Rh3", "space_group": "P6_3mc", "property": "plasma frequency and Fermi velocity", "method": {"name": "r²SCAN", "program": "Our DFT code and BoltzTraP2 26.3.1", "known_error": "In our tests on 28 metals, its plasma frequencies missed the measured ones by 13% in the median and were mostly too high, most of all in the magnets Fe and FeSn, at 1.7 and 2.6 times the measured."}, "notes": ["BoltzTraP2 interpolated the bands from 640 irreducible k-points. The sums over the Fermi surface are at 300 K, without spin–orbit coupling. The plasma frequency is Drude's, unscreened. All electrons are taken to have one mean free path λ, which isn't calculated. Correlations that make electrons heavier are left out.", "The remaining notes are on the crystal's structure and ground state.", "Ho is calculated as trivalent, with its 4f electrons held in the core, so their moment and levels are left out. Its PAW file is pslibrary's, regenerated with an added f projector that was set by agreement with VASP."], "structure": {"cell": {"a": 9.69, "c": 6.126}, "sites": [["Ho", "2b", "1/3", "2/3", 0], ["Ho", "6c", 0.1237, 0.8763, 0.2057], ["Ho", "6c", 0.4586, 0.5414, 0.5165], ["Rh", "6c", 0.1898, 0.8102, 0.7797]], "relaxed_in": "r²SCAN", "starting_structure": "a calculated one from the Materials Project"}, "values": {"plasma_frequency_eV": 1.07, "rms_fermi_velocity_1e5_m_per_s": 1.5, "resistivity_times_mean_free_path_1e-16_ohm_m2": 69.5, "lowest_plasma_frequency_eV": 0.99, "highest_plasma_frequency_eV": 1.2, "resistivity_times_mean_free_path_along_best_axis_1e-16_ohm_m2": 57.9, "resistivity_times_mean_free_path_along_worst_axis_1e-16_ohm_m2": 77.1}, "ground_state": {"method": "r²SCAN", "program": "our DFT code", "energy_above_hull_meV_per_atom": 4, "magnetic_order_without_4f_moments": "none"}, "notes_on_the_results": {"notes": ["The plasma frequency is 0.99 eV in the ab plane and 1.20 along c, with a root mean square of 1.07. On their own k-mesh, these sums have 0.48 states per eV and atom at the Fermi level.", "The resistivity times λ is 77.1 × 10⁻¹⁶ Ω m² in the ab plane and 57.9 along c, with a harmonic mean of 69.5."]}, "run_times": {"this_property": ["Our DFT code, r²SCAN single point with band energies, 9 runs (20 atoms, 112 k-points): from 29 s (bands at 25 k-points) to 2.2 min (bands at 640 k-points) on 16 vCPUs (AMD EPYC), summing to 13 min.", "BoltzTraP2, band interpolation and Boltzmann transport, 5 runs (20 atoms, 13 bands): from 4 s (25 irreducible k-points) to 10 s (640 irreducible k-points) on 4 vCPUs (Intel Xeon), summing to 26 s.", "Together these used 3.4 vCPU-hours."]}}